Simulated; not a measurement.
{"formula": "CuMg30FeO32", "space_group": "P4/mmm", "property": "band gap", "method": {"name": "HSE06, without phonons or spin–orbit coupling", "program": "dft", "known_error": "In our tests on 44 magnetic insulators of 3d metals, HSE06 missed the measured gap, mostly an edge of absorption, by 0.7 eV on average, and was usually too wide."}, "notes": ["Whether the gap is direct is left open, since the calculated cell is nearly 32 copies of a smaller one, whose bands it folds together.", "HSE06 can hold up moments and open a false gap in a compound that is really a metal, as many with one d electron or a mixed valence are.", "The remaining notes are on the crystal's structure and ground state.", "r²SCAN binds monovalent Cu in oxides too weakly against divalent Cu and the metal, by about 0.1 eV for each Cu atom in our test against measurement. So it makes Cu₂O unstable against CuO and Cu, though the real one is stable.", "r²SCAN+U can choose the wrong magnetic order, or give one to a crystal that really has none."], "caution": "The crystal's structure or ground state is in some doubt; see the notes after the results.", "values": {"band_gap_eV": 1.33, "gap_type": null, "least_direct_gap_eV": null, "sizes_of_the_largest_moments_within_atomic_spheres_μB": {"Fe": 3.37, "Cu": 0.77}}, "structure": {"cell": {"a": 8.408, "c": 8.449}, "sites": [["Cu", "1a", 0, 0, 0], ["Mg", "1c", 0.5, 0.5, 0], ["Mg", "1d", 0.5, 0.5, 0.5], ["Mg", "2e", 0, 0.5, 0.5], ["Mg", "2f", 0, 0.5, 0], ["Mg", "4j", 0.2494, 0.2494, 0], ["Mg", "4k", 0.2497, 0.2497, 0.5], ["Mg", "8s", 0.2495, 0, 0.251], ["Mg", "8t", 0.2499, 0.5, 0.2502], ["Fe", "1b", 0, 0, 0.5], ["O", "2g", 0, 0, 0.2618], ["O", "2h", 0.5, 0.5, 0.249], ["O", "4i", 0, 0.5, 0.2473], ["O", "4l", 0.247, 0, 0], ["O", "4m", 0.2588, 0, 0.5], ["O", "4n", 0.2492, 0.5, 0], ["O", "4o", 0.2511, 0.5, 0.5], ["O", "8r", 0.2495, 0.2495, 0.2495]], "relaxed_in": "r²SCAN+U (U = 2.5 eV on Fe)", "starting_structure": "a calculated one from the Materials Project"}, "ground_state": {"method": "r²SCAN+U", "program": "dft", "energy_above_hull_meV_per_atom": 20, "band_gap_eV": 0.11, "magnetic_order": "ferromagnetic", "kind_of_order_is_decided_in_this_method": false}, "notes_on_the_results": {"notes": ["The remaining notes are on the crystal's structure and ground state.", "The magnetic order is undecided, since the lowest states are too close to rank with confidence."]}, "run_times": {"this_property": ["HSE06 single point with band energies, 2 runs (64 atoms, 8 k-points, spin-polarised): 89 s (bands at 3 k-points) and 3.3 min (bands at 4 k-points) on 32 vCPUs (Intel Xeon)."]}}